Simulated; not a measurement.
{"formula": "Rb2TcI6", "space_group": "Fm-3m", "property": "magnetocrystalline anisotropy and orbital moments", "method": {"name": "r²SCAN with spin–orbit coupling, in the projected form, by second variation", "program": "dft", "known_error": "On insulators with first-row d³ or high-spin d⁵ ions in our tests, it missed the measured anisotropy by up to 0.35 meV per magnetic atom. On eight of those in the DFT code, second variation missed by up to 0.13 meV, which was half of that crystal's measured value, and gave the wrong sign for one with a tiny anisotropy. r²SCAN has no unique form for spins that can tilt. On 60 random magnets with small cells, in the DFT code but with older PAW data and coarser k-meshes, the spin–orbit part in its multicollinear form, which we trust less, differed from the projected form's by a median of 21%, and had the other sign for 6. In the projected form, second variation came within 10% of self-consistent runs for 56 of the 58 of those that had both."}, "notes": ["With 4d and 5d ions we have set three insulators against measurements, whose sizes are uncertain by a factor of two or three. For SrRu₂O₆ and NaOsO₃ r²SCAN gave the measured easy axis, but a smaller size, by up to about five times, or fifteen with canting left out. For (NH₄)₂ReF₆, with rubidium standing in for its ammonium, it gave about twice the size that a powder's susceptibility suggests, and the other sign.", "The anisotropy is for 0 K, and includes the dipolar energy. We haven't tested the orbital moments against measurements.", "The remaining notes are on the crystal's structure and ground state.", "Without a U, the gap in r²SCAN+rVV10 of a compound with moments on an open d shell can be several times too narrow.", "With spin–orbit coupling a gap in r²SCAN+rVV10 is usually too narrow, so it needn't be nearer the real one than the gap without.", "r²SCAN+rVV10 can choose the wrong magnetic order, or give one to a crystal that really has none."], "caution": "The crystal's structure or ground state is in some doubt; see the notes after the results.", "structure": {"cell": {"a": 11.253}, "sites": [["Rb", "8c", 0.25, 0.25, 0.25], ["Tc", "4a", 0, 0, 0], ["I", "24e", 0.2432, 0, 0]], "relaxed_in": "r²SCAN+rVV10", "starting_structure": "a calculated one from the Materials Project"}, "values": {"anisotropy_constant_MJ_per_m3": -0.11, "anisotropy_energy_meV_per_magnetic_atom": -0.25, "easy_plane_at_right_angles_to": "c", "direction_is_clear_of_the_known_error": false, "orbital_moments_μB": {"spins along c": {"Tc": 0.098}, "spins along a": {"Tc": 0.099}}}, "ground_state": {"method": "r²SCAN+rVV10", "program": "dft", "energy_above_hull_meV_per_atom": 0, "magnetic_order": "antiferromagnetic"}, "notes_on_the_results": {"notes": ["In the calculated order, spins are opposed in 2/3 of the Tc–Tc pairs at 7.96 Å and in none at 11.25 Å. The real crystal's pattern can be another.", "Spin–orbit coupling is added to the collinear state by second variation. In r²SCAN the spin moments within atomic spheres are Tc ±2.36 μB. Without spin–orbit coupling, and on a rough k-mesh, the gap is about 1.0 eV.", "The spins come out lying in the plane at right angles to c. Along c they cost 0.245 meV per magnetic atom more, so K = −0.110 MJ/m³, to within about 0.004 from the k-points and their smearing. In our tests on insulators semilocal functionals have missed by as much as this K, so which direction is easiest is in some doubt. The order has less symmetry than the crystal, and this is for the domain whose spins are reversed by the shortest step along [011] and kept by that along [110].", "In meV per magnetic atom, the energy along a less that along c is made of −0.241 from spin–orbit coupling in second variation and −0.004 from the dipolar fields between the atoms (without a sample's shape). Half the change in each element's spin–orbit energy is Rb +0.002, Tc −0.043, I −0.207. That splits what two elements cause together equally between them, and would add up to the first part if second order were exact.", "Orbital moments are means over a site's atoms, projected on orthogonalised (Löwdin) atomic orbitals, in second variation, and positive where parallel to the atom's spin.", "The dipolar part is summed over the spin density of the run without spin–orbit coupling. It leaves out each atom's field on itself, taking an atom to be all the points that lie nearest to it.", "In its projected form, r²SCAN sees the spin density only along the direction that is being tested, so a tilt of the spins away from that direction has no exchange field.", "The finest k-mesh has 144 points, with a smearing of 0.05 eV. The directions are compared by their free energies at that smearing. The PAW data and the cutoff, of 528 eV, are the defaults of the DFT code.", "The remaining notes are on the crystal's structure and ground state.", "In its magnetic order, a distortion strains the crystal by up to 0.2%, which is averaged out in the structure that is given.", "The ground state's band edges weren't searched for again with spin–orbit coupling, so its gap with that may be too wide."]}, "run_times": {"this_property": ["r²SCAN single point (18 atoms, 18 k-points, spin-polarised): 10 s on 8 vCPUs (Intel Xeon).", "NumPy and SciPy, dipolar sum over the spin density: 11 s on 8 vCPUs (Intel Xeon).", "r²SCAN single point with force-theorem magnetic anisotropy, continued from the converged state, 2 runs (18 atoms, 18 k-points, spin-polarised): 40 s and 82 s (144-point k-mesh for the non-self-consistent bands) on 8 vCPUs (Intel Xeon).", "Together these used 19 vCPU-minutes."]}}